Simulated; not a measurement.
{"formula": "Mg6Ge2Si", "space_group": "P-62m", "property": "relaxed structure and formation energy", "method": {"name": "r²SCAN", "program": "dft", "known_error": "On alloys and other crystals with few anions or none in our tests, it missed measured formation enthalpies by 0.05 eV per atom and volumes by 1.5% on average. Its competing phases and elements may have used any of our builds. Put on one zero, their energies agreed within 0.13 meV per atom in nine of ten, but about one magnetic run in fifty ended in another state."}, "notes": ["A learned potential took the relaxation's first steps, and DFT finished it. No distortion of lower symmetry was looked for, except any that an order of spins or orbitals brings, so the crystal may be unstable against one.", "The hull is built from a list of measured and predicted phases of these elements, in the same method. Most of those were relaxed by a learned potential and then loosely by DFT, which in a few left the potential's cell as it was.", "The states at the Fermi level are averaged over about 0.1 eV.", "A label such as Mg1 counts that element's sites, in the structure's order.", "The formation energy is relative to hcp Mg, diamond Ge and diamond Si."], "values": {"formation_energy_eV_per_atom": -0.206, "energy_above_hull_meV_per_atom": 97, "cohesive_energy_eV_per_atom": 2.73, "band_gap_eV": 0.0, "states_at_fermi_level_per_eV_per_atom": 0.14, "unenhanced_sommerfeld_coefficient_mJ_per_K2_per_mol_of_atoms": 0.34, "density_g_per_cm3": 2.98, "volume_Å3_per_atom": 19.73, "magnetic_order": "none", "dimensions_of_bonding": 3, "is_polar": false, "nearest_neighbours_Å": {"Mg–Ge": 2.67, "Mg–Si": 2.73}, "neighbours": {"Mg1": "2 Ge at 2.67 Å, 2 Si at 2.73 Å and 8 Mg (2 at 3.11, 2 at 3.16 and 4 at 3.24 Å)", "Mg2": "1 Si at 2.86 Å, 4 Ge at 2.97 Å and 6 Mg (2 at 3.16 and 4 at 3.24 Å)", "Ge": "9 Mg (3 at 2.67 and 6 at 2.97 Å) [tricapped trigonal prism]", "Si": "9 Mg (6 at 2.73 and 3 at 2.86 Å) [tricapped trigonal prism]"}, "lowest_mixture_of_other_formulas": [{"formula": "Mg4GeSi", "space_group": "P4/mmm", "share_of_atoms": 0.667, "formation_energy_eV_per_atom": -0.278, "structure_is_from": "the Materials Project"}, {"formula": "Mg2Ge", "space_group": "Fm-3m", "share_of_atoms": 0.333, "formation_energy_eV_per_atom": -0.351, "structure_is_from": "the Materials Project"}], "energy_above_that_mixture_meV_per_atom": 96}, "structure": {"cell": {"a": 7.053, "c": 4.121}, "sites": [["Mg", "3f", 0.2548, 0, 0], ["Mg", "3g", 0.5951, 0, 0.5], ["Ge", "2c", "1/3", "2/3", 0], ["Si", "1b", 0, 0, 0.5]], "relaxed_in": "r²SCAN", "before_relaxation": {"source": "a calculated one from the Open Quantum Materials Database", "space_group": "P-62m", "cell": {"a": 7.129, "c": 4.094}, "sites": [["Mg", "3f", 0.255, 0, 0], ["Mg", "3g", 0.599, 0, 0.5], ["Ge", "2c", "1/3", "2/3", 0], ["Si", "1b", 0, 0, 0.5]]}}, "notes_on_the_results": {"notes": ["The crystal lies 97 meV per atom above another structure of this formula, one from the Materials Project in space group Immm. That structure has a formation energy of −0.303 eV per atom and 21.4 Å³ per atom, and is listed with 9 atoms in its primitive cell. On its own mesh of k-points, that structure's gap is 0.4 eV in r²SCAN (a full calculation, which looks between those k-points, may find it up to 1 eV narrower, or closed).", "No moments survive from a start with parallel spins.", "Its electrons could fill whole bands, but these overlap the next by at least 1.40 eV."]}, "run_times": {"relaxation_and_ground_state": ["The learned potential PET-MAD, first guess at the structure, which DFT may not use (9 atoms): 8 s on 4 vCPUs (AMD EPYC).", "r²SCAN single point, 4 runs (9 atoms): from 5 s (225 k-points, light settings) to 21 s (588 k-points) on 4 vCPUs (Intel Xeon), summing to 61 s.", "r²SCAN relaxation (9 atoms, 243 k-points, 6 steps): 22 s on 4 vCPUs (Intel Xeon).", "r²SCAN single point with band energies (9 atoms, 360 k-points, bands at 134 k-points): 8 s on 16 vCPUs (Intel Xeon).", "Together these used 8.2 vCPU-minutes."]}}